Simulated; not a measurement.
{"formula": "Cu2CdGeSeS3", "space_group": "Cm", "property": "point defect", "of": {"defect": "In on Cd's site"}, "method": {"name": "HSE06 supercell at one k-point, with the atoms held where r²SCAN left them after a search in PBEsol, and corrected for its size", "program": "VASP 6.6.1, with our DFT code for the band gap and the permittivities, and pydefect 0.10.1 for the correction"}, "notes": ["Charges from +1 to −1 were calculated, in a supercell of 48 atoms whose images lie 10.3 Å apart. There, at one mean-value k-point, away from Γ, VASP relaxed eleven defect structures with PBEsol, and then, with r²SCAN, the best at each charge that the defect held. A relaxation stops, often at its first step in the second functional, once it is predicted to gain under 4 meV more in the first or 8 meV in the second, and that gain is counted. One that runs out of steps may have up to 50 meV left. The size correction (after Kumagai and Oba) uses a static permittivity of 11.4 to 11.7 by axis.", "Only the nearest neighbours are listed, so longer bonds may be left out.", "A shallow level's depth isn't the hybrid's own, since the model takes its mass and permittivity from the study in r²SCAN.", "The remaining notes are on the crystal's structure and ground state.", "r²SCAN puts Cu's and Ag's filled d levels too high, so such a compound's gap is typically 0.6 to 1.1 eV too narrow, and can close."], "structure": {"cell": {"a": 7.872, "b": 7.862, "c": 6.581, "beta": 126.17}, "sites": [["Cu", "4b", 0, 0.2353, 0], ["Cd", "2a", 0.4909, 0, 0.4775], ["Ge", "2a", 0.9838, 0, 0.4829], ["Se", "2a", 0.3571, 0, 0.762], ["S", "2a", 0.8914, 0, 0.7488], ["S", "4b", 0.3561, 0.2743, 0.2184]], "relaxed_in": "r²SCAN", "starting_structure": "a calculated one from the Open Quantum Materials Database"}, "values": {"host_band_gap_eV": 1.41, "stable_charges": [1, 0], "transition_levels": [{"charges": "+1/0", "above_valence_band_eV": 1.4, "below_conduction_band_eV": 0.01, "kind": "shallow donor"}]}, "ground_state": {"method": "r²SCAN", "program": "our DFT code", "energy_above_hull_meV_per_atom": 14, "magnetic_order": "none"}, "notes_on_the_results": {"notes": ["VASP then ran HSE06 on three of the defect's structures and on the perfect cell, with the atoms held. Those are the states that were stable in r²SCAN or might become so, and the hybrid hasn't tested any other charge. The valence-band top is the perfect cell's highest level, moved by r²SCAN's step from its k-point to the true top, and the gap of 1.4 eV is HSE06's by our DFT code.", "As the Fermi level rises through the gap, the defect's charge goes from +1 to 0. (+1/0) is shallow: no deeper state of its electron was found, and a hydrogen-like model with a calculated band mass of 0.14 free-electron masses binds it by roughly 0.015 eV. No negative state was found to be stable in the gap (though the crossing (+1/−1) lies only 0.21 eV inside the conduction band).", "Counting from the valence-band top, the study from r²SCAN's energies, in the same gap, has (+1/0) shallow, about 0.015 eV from the conduction-band bottom by a hydrogen-like model.", "At a charge of +1, it has 3 S at 2.52 Å and 1 Se at 2.61 Å, where Cd had 3 S at 2.55 Å and 1 Se at 2.63 Å."], "on_the_method": {"known_error": "Twenty donors' levels were 0.13 eV from measured ones on average, but the eight deeper than 0.1 eV were 0.3 off and the worst 1.2."}}, "run_times": {"this_property": ["Our DFT code, r²SCAN single point (8 atoms, 60 k-points): 10 s on 4 vCPUs (Intel Xeon 6975P-C).", "Our DFT code, HSE06 single point with band energies (8 atoms, 100 k-points, bands at 2 k-points): 41 s on 16 vCPUs (AMD EPYC).", "Our DFT code, r²SCAN single point with band energies (8 atoms, 128 k-points, bands at 4 k-points): 9 s on 4 vCPUs (AMD EPYC).", "Our DFT code, r²SCAN DFPT Γ-point phonons, permittivity and Born charges with their ground state (8 atoms, 245 k-points, further k-points of its own for the field's response): 5.5 min on 4 vCPUs (AMD EPYC 9R45).", "pydefect, finite-size charge corrections, 12 runs: 2 to 3 s each on 4 vCPUs (AMD EPYC), summing to 27 s.", "Its runs, timed or not, include those on the perfect crystal, and the semilocal search for the defect's structures."]}}